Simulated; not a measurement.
{"formula": "BaLaCu2Ge2", "space_group": "P-3m1", "property": "relaxed structure and formation energy", "method": {"name": "r²SCAN", "program": "dft", "known_error": "On alloys and other crystals with few anions or none in our tests, it missed measured formation enthalpies by 0.05 eV per atom and volumes by 1.5% on average. Its competing phases and elements may have used any of our builds. Put on one zero, their energies agreed within 0.13 meV per atom in nine of ten, but about one magnetic run in fifty ended in another state."}, "notes": ["A learned potential took the relaxation's first steps, and DFT finished it. No distortion of lower symmetry was looked for, except any that an order of spins or orbitals brings, so the crystal may be unstable against one.", "The hull is built from a list of measured and predicted phases of these elements, in the same method. Most of those were relaxed by a learned potential and then loosely by DFT, which in a few left the potential's cell as it was.", "In our tests the cohesive energies of 22 transition metals missed by 0.4 eV per atom on average, and a compound carries its elements' errors in proportion.", "The states at the Fermi level are averaged over about 0.1 eV.", "Our list of phases has no other structure of this formula, so none was compared."], "structure": {"cell": {"a": 4.274, "c": 9.123}, "sites": [["Ba", "1a", 0, 0, 0], ["La", "1b", 0, 0, 0.5], ["Cu", "2d", "1/3", "2/3", 0.2714], ["Ge", "2d", "1/3", "2/3", 0.7284]], "relaxed_in": "r²SCAN", "before_relaxation": {"source": "a calculated one from the Alexandria database", "space_group": "P-3m1", "cell": {"a": 4.318, "c": 9.077}, "sites": [["Ba", "1a", 0, 0, 0], ["La", "1b", 0, 0, 0.5], ["Cu", "2d", "1/3", "2/3", 0.2732], ["Ge", "2d", "1/3", "2/3", 0.7262]]}}, "values": {"formation_energy_eV_per_atom": -0.588, "energy_above_hull_meV_per_atom": 24, "cohesive_energy_eV_per_atom": 4.17, "band_gap_eV": 0.0, "states_at_fermi_level_per_eV_per_atom": 0.41, "unenhanced_sommerfeld_coefficient_mJ_per_K2_per_mol_of_atoms": 0.96, "density_g_per_cm3": 6.31, "volume_Å3_per_atom": 24.05, "magnetic_order": "none", "dimensions_of_bonding": 3, "is_polar": false, "nearest_neighbours_Å": {"Cu–Ge": 2.47, "La–Ge": 3.23, "Ba–Cu": 3.5}, "neighbours": {"Ba": "6 Cu at 3.50 Å, 6 Ge at 3.50 Å and 6 Ba at 4.27 Å", "La": "6 Ge at 3.23 Å and 6 Cu at 3.23 Å", "Cu": "3 Ge at 2.47 Å, 3 La at 3.23 Å and 3 Ba at 3.50 Å", "Ge": "3 Cu at 2.47 Å, 3 La at 3.23 Å and 3 Ba at 3.50 Å"}, "lowest_mixture_of_other_formulas": [{"formula": "LaCuGe", "space_group": "P6_3/mmc", "share_of_atoms": 0.5, "formation_energy_eV_per_atom": -0.743, "structure_is_by_analogy": true}, {"formula": "BaGe", "space_group": "Cmcm", "share_of_atoms": 0.333, "formation_energy_eV_per_atom": -0.719, "structure_is_from": "the Materials Project"}, {"formula": "Cu", "share_of_atoms": 0.167}], "energy_above_that_mixture_meV_per_atom": 24}, "notes_on_the_results": {"notes": ["The formation energy is relative to bcc Ba, double hcp La, fcc Cu and diamond Ge.", "No lower state came from starting with parallel spins."]}, "run_times": {"relaxation_and_ground_state": ["The learned potential PET-MAD, first guess at the structure, which DFT may not use (6 atoms): 14 s on 4 vCPUs (AMD EPYC).", "r²SCAN single point, 5 runs (6 atoms): from 8 s (81 k-points, spin-polarised) to 14 s (882 k-points) on 4 vCPUs (AMD EPYC), summing to 48 s.", "r²SCAN relaxation (6 atoms, 375 k-points, 6 steps): 20 s on 4 vCPUs (AMD EPYC).", "r²SCAN single point with band energies (6 atoms, 405 k-points, bands at 208 k-points): 18 s on 4 vCPUs (AMD EPYC).", "Together these used 6.7 vCPU-minutes."]}}